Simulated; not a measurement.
{"formula": "La12Cu5Ga", "space_group": "Immm", "property": "electric field gradients and quadrupole couplings", "method": {"name": "r²SCAN", "program": "dft", "known_error": "In our tests on 74 crystals, 83 quadrupole couplings of various elements lay typically 10% from the measured ones, and within 25% four times in five, though small ones can be far off."}, "notes": ["The gradients are for atoms at rest. Vzz is the tensor's principal value of largest size. A coupling is the size of eQVzz/h, for the isotope's tabulated quadrupole moment Q (Stone, IAEA, INDC(NDS)-0833, 2021). A site's number counts its element's sites in the structure's order.", "At La1, La2, La3 and Ga, a coarser mesh of k-points may change the gradient by up to a quarter, or by 0.04 × 10²¹ V/m² where it is small."], "caution": "Some of these results are doubtful; see the notes after them.", "values": {"sites": {"La1": {"Vzz_1e21_V_per_m2": 11.5, "asymmetry": 0.68, "isotope": "139La", "quadrupole_coupling_size_MHz": 57.1, "highest_NQR_line_MHz": 11.6}, "La2": {"Vzz_1e21_V_per_m2": 5.57, "asymmetry": 0.03, "isotope": "139La", "quadrupole_coupling_size_MHz": 27.7, "highest_NQR_line_MHz": 5.94}, "La3": {"Vzz_1e21_V_per_m2": -11.0, "asymmetry": 0.01, "isotope": "139La", "quadrupole_coupling_size_MHz": 54.8, "highest_NQR_line_MHz": 11.7}, "Cu1": {"Vzz_1e21_V_per_m2": 2.15, "asymmetry": 0.1, "Vzz_axis": "along b", "isotope": "63Cu", "quadrupole_coupling_size_MHz": 11.4, "highest_NQR_line_MHz": 5.73}, "Cu2": {"Vzz_1e21_V_per_m2": 2.08, "asymmetry": 0.94, "Vzz_axis": "along c", "isotope": "63Cu", "quadrupole_coupling_size_MHz": 11.1, "highest_NQR_line_MHz": 6.31}, "Cu3": {"Vzz_1e21_V_per_m2": -4.4, "asymmetry": 0.31, "Vzz_axis": "along b", "isotope": "63Cu", "quadrupole_coupling_size_MHz": 23.4, "highest_NQR_line_MHz": 11.9}, "Ga": {"Vzz_1e21_V_per_m2": -3.85, "asymmetry": 0.98, "isotope": "69Ga", "quadrupole_coupling_size_MHz": 15.9, "highest_NQR_line_MHz": 9.15}}}, "structure": {"cell": {"a": 9.782, "b": 10.33, "c": 10.439}, "sites": [["La", "8l", 0, 0.1842, 0.2442], ["La", "8m", 0.3022, 0, 0.3322], ["La", "8n", 0.273, 0.1684, 0], ["Cu", "2a", 0, 0, 0], ["Cu", "4g", 0, 0.3483, 0], ["Cu", "4j", 0.5, 0, 0.1208], ["Ga", "2c", 0.5, 0.5, 0]], "relaxed_in": "r²SCAN", "starting_structure": "a calculated one from the Alexandria database"}, "ground_state": {"method": "r²SCAN", "program": "dft", "energy_above_hull_meV_per_atom": 46, "magnetic_order": "none"}, "notes_on_the_results": {"notes": ["By Löwdin's projections, Cu1's d orbitals hold 9.70 electrons, and dxy + dx²−y² − (dxz + dyz)/2 − dz² is +0.01, with z along the axis of Vzz; Cu2's d orbitals hold 9.67 electrons, and dxy + dx²−y² − (dxz + dyz)/2 − dz² is +0.01, with z along the axis of Vzz; Cu3's d orbitals hold 9.67 electrons, and dxy + dx²−y² − (dxz + dyz)/2 − dz² is −0.02, with z along the axis of Vzz. These counts move charge from anions to cations, so they compare only between sites with like neighbours, and to about 0.03 electron. A positive imbalance makes Vzz more positive, but uneven p orbitals, which aren't counted, often outweigh it.", "Where the asymmetry is near 1, Vzz's sign and axis say little."]}, "run_times": {"this_property": ["r²SCAN single point with electric field gradients, 2 runs (18 atoms): 34 s (192 k-points) and 70 s (384 k-points) on 16 vCPUs (Intel Xeon).", "r²SCAN single point (18 atoms, 192 k-points): 28 s on 16 vCPUs (AMD EPYC).", "Together these used 35 vCPU-minutes."]}}